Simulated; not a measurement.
{"formula": "Bi11Co2O20", "space_group": "P1", "property": "relaxed structure and formation energy", "method": {"name": "r²SCAN+U (U = 2.3 eV on Co)", "program": "dft", "known_error": "On oxides and halides with a U in our tests, it missed measured formation enthalpies by 0.03 eV per atom and volumes by 1% on average. Its competing phases and elements may have used any of our builds. Put on one zero, their energies agreed within 0.13 meV per atom in nine of ten, but about one magnetic run in fifty ended in another state."}, "notes": ["A learned potential took the relaxation's first steps, and DFT finished it. No distortion of lower symmetry was looked for, except any that an order of spins or orbitals brings, so the crystal may be unstable against one.", "The values with spin–orbit coupling rest on a further run, with no atom moved and the spins started along c. All the others leave it out. In our tests on four compounds of Pb, formation energies lay 0.12 eV per atom below measured enthalpies on average without the coupling, and 0.03 below with it.", "The hull is built from a list of measured and predicted phases of these elements, in the same method. Most of those were relaxed by a learned potential and then loosely by DFT, which in a few left the potential's cell as it was.", "The energies of the metals with a U, and of O₂, F₂ and Cl₂, each have a shift that is fitted to measured formation enthalpies.", "A label such as Bi1 counts that element's sites, in the structure's order.", "The formation energy is relative to rhombohedral Bi, Co's fitted energy and O₂'s fitted energy.", "In our tests on oxides, the gap in r²SCAN with a U missed measured ones by 0.5 eV on average, and was about as often too wide as too narrow.", "r²SCAN+U can choose the wrong magnetic order, or give one to a crystal that really has none."], "caution": "Some of these results are doubtful; see the notes after them.", "structure": {"cell": {"a": 8.599, "b": 8.832, "c": 8.869, "alpha": 109.26, "beta": 108.6, "gamma": 108.86}, "sites": [["Bi", "1a", 0, 0, 0], ["Bi", "1a", 0.001, 0.5574, 0.8665], ["Bi", "1a", 0.2909, 0.1814, 0.5042], ["Bi", "1a", 0.321, 0.3526, 0.9574], ["Bi", "1a", 0.3419, 0.7042, 0.3538], ["Bi", "1a", 0.466, 0.011, 0.1563], ["Bi", "1a", 0.4891, 0.6885, 0.7903], ["Bi", "1a", 0.6467, 0.499, 0.4553], ["Bi", "1a", 0.8137, 0.667, 0.1707], ["Bi", "1a", 0.8443, 0.0574, 0.5354], ["Bi", "1a", 0.9481, 0.3403, 0.2985], ["Co", "1a", 0.1785, 0.875, 0.6562], ["Co", "1a", 0.6375, 0.1008, 0.8112], ["O", "1a", 0.0077, 0.9162, 0.7085], ["O", "1a", 0.0381, 0.0957, 0.2856], ["O", "1a", 0.1365, 0.861, 0.4382], ["O", "1a", 0.1486, 0.2585, 0.6655], ["O", "1a", 0.162, 0.8579, 0.0509], ["O", "1a", 0.1785, 0.6751, 0.6553], ["O", "1a", 0.2599, 0.5769, 0.0152], ["O", "1a", 0.4, 0.471, 0.5408], ["O", "1a", 0.4183, 0.227, 0.2751], ["O", "1a", 0.4157, 0.0787, 0.8014], ["O", "1a", 0.5008, 0.9528, 0.3741], ["O", "1a", 0.528, 0.6014, 0.2966], ["O", "1a", 0.5366, 0.4846, 0.9178], ["O", "1a", 0.5577, 0.8488, 0.6485], ["O", "1a", 0.7544, 0.4567, 0.2574], ["O", "1a", 0.7657, 0.1072, 0.0315], ["O", "1a", 0.7872, 0.2266, 0.4068], ["O", "1a", 0.7868, 0.7397, 0.8993], ["O", "1a", 0.8269, 0.2125, 0.76], ["O", "1a", 0.942, 0.5297, 0.071]], "relaxed_in": "r²SCAN+U (U = 2.3 eV on Co)", "before_relaxation": {"source": "a calculated one from the Alexandria database", "space_group": "P1", "cell": {"a": 8.653, "b": 8.937, "c": 8.951, "alpha": 109.13, "beta": 108.69, "gamma": 108.29}, "sites": [["Bi", "1a", 0, 0, 0], ["Bi", "1a", 0.0069, 0.5634, 0.873], ["Bi", "1a", 0.288, 0.1792, 0.506], ["Bi", "1a", 0.3303, 0.3518, 0.9596], ["Bi", "1a", 0.3423, 0.7047, 0.3479], ["Bi", "1a", 0.4704, 0.0144, 0.1545], ["Bi", "1a", 0.49, 0.6867, 0.7894], ["Bi", "1a", 0.6442, 0.4921, 0.4542], ["Bi", "1a", 0.8167, 0.6701, 0.1754], ["Bi", "1a", 0.8447, 0.0629, 0.5404], ["Bi", "1a", 0.9486, 0.339, 0.2963], ["Co", "1a", 0.1798, 0.8801, 0.6613], ["Co", "1a", 0.6348, 0.0984, 0.8098], ["O", "1a", 0.01, 0.9246, 0.7146], ["O", "1a", 0.0338, 0.097, 0.2865], ["O", "1a", 0.137, 0.867, 0.4442], ["O", "1a", 0.1506, 0.2637, 0.6697], ["O", "1a", 0.1666, 0.8606, 0.0518], ["O", "1a", 0.1826, 0.6847, 0.6664], ["O", "1a", 0.2665, 0.5799, 0.0221], ["O", "1a", 0.4007, 0.4697, 0.5387], ["O", "1a", 0.4124, 0.2258, 0.2687], ["O", "1a", 0.4132, 0.0923, 0.8075], ["O", "1a", 0.507, 0.9547, 0.3739], ["O", "1a", 0.5337, 0.6037, 0.2982], ["O", "1a", 0.5435, 0.4904, 0.9189], ["O", "1a", 0.5571, 0.8528, 0.651], ["O", "1a", 0.7545, 0.4565, 0.2564], ["O", "1a", 0.764, 0.1061, 0.03], ["O", "1a", 0.7844, 0.23, 0.4069], ["O", "1a", 0.7907, 0.7386, 0.9025], ["O", "1a", 0.8189, 0.2177, 0.7614], ["O", "1a", 0.9597, 0.5401, 0.0866]]}}, "values": {"formation_energy_eV_per_atom": -1.287, "energy_above_hull_meV_per_atom": 53, "band_gap_eV": 1.35, "gap_is_direct": true, "least_direct_gap_eV": 1.35, "density_g_per_cm3": 8.59, "volume_Å3_per_atom": 16.03, "magnetic_order": "ferrimagnetic", "kind_of_order_is_decided_in_this_method": false, "net_moment_μB_per_formula_unit": 1.0, "formation_energy_with_spin_orbit_eV_per_atom": -1.146, "band_gap_with_spin_orbit_eV": 1.36, "dimensions_of_bonding": 3, "is_polar": true, "nearest_neighbours_Å": {"Co–O": 1.76, "Bi–O": 2.05}, "neighbours": {"Bi1 and Bi7": "5 O at 2.08 to 2.54 Å", "Bi2 and Bi5": "6 O (3 at 2.09 to 2.25 and 3 at 2.58 to 3.00 Å) [more O from 3.10 Å]", "Bi3 and Bi10": "5 O at 2.08 to 2.68 Å [more O from 3.05 Å]", "Bi4": "5 O (3 at 2.05 to 2.22 and 2 at 2.60 to 2.87 Å) [2 more O at 3.30 to 3.32 Å]", "Bi6": "4 O at 2.09 to 2.47 Å [BiO₄, all to one side, with angles of 71 to 152°]", "Bi8": "5 O (4 at 2.09 to 2.44 and 1 at 2.99 Å) [2 more O at 3.31 to 3.36 Å]", "Bi9": "6 O (3 at 2.06 to 2.24, 2 at 2.51 to 2.65 and 1 at 2.98 Å) [1 more O at 3.25 Å]", "Bi11": "6 O (3 at 2.10 to 2.22, 1 at 2.50 and 2 at 2.95 to 3.02 Å) [1 more O at 3.34 Å]", "Co1": "4 O at 1.76 to 1.86 Å [CoO₄ tetrahedron, angles 99 to 113°]", "Co2": "4 O at 1.82 to 1.94 Å [CoO₄, with angles of 98 to 144°]", "O1": "1 Co at 1.78 Å and 2 Bi at 2.47 and 2.63 Å", "O2, O8 and O13": "3 Bi at 2.05 to 2.50 Å", "O3": "1 Co at 1.80 Å and 3 Bi (1 at 2.47, 1 at 2.51 and 1 at 2.71 Å)", "O4 and O15": "3 Bi at 2.21 to 2.25 Å", "O5": "3 Bi (2 at 2.20 and 1 at 2.23 Å)", "O6": "1 Co at 1.76 Å and 3 Bi (1 at 2.50, 1 at 2.95 and 1 at 3.00 Å)", "O7 and O9": "3 Bi (2 at 2.09 to 2.15 and 1 at 2.59 to 2.68 Å, the nearest two 121 to 125° apart)", "O10": "2 Co at 1.82 and 1.86 Å (129° apart) and 1 Bi at 2.87 Å", "O11": "3 Bi (1 at 2.09, 1 at 2.12 and 1 at 2.51 Å, the nearest two 126° apart)", "O12": "4 Bi (2 at 2.09 to 2.19, 1 at 2.60 and 1 at 2.98 Å, the nearest two 119° apart)", "O14": "1 Co at 1.94 Å and 2 Bi at 2.25 Å", "O16 and O19": "1 Co at 1.88 to 1.89 Å and 2 Bi (1 at 2.09 to 2.15 and 1 at 2.54 to 2.58 Å)", "O17": "4 Bi (3 at 2.10 to 2.47 and 1 at 2.99 Å)", "O18": "4 Bi (2 at 2.08 to 2.25 and 2 at 2.65 to 2.83 Å, the nearest two 119° apart)", "O20": "4 Bi (2 at 2.06 to 2.10 and 2 at 3.00 to 3.02 Å, the nearest two 119° apart)"}, "shortest_distances_of_other_pairs_Å": {"Co–Co": 3.33, "Bi–Co": 3.36, "Bi–Bi": 3.55}, "lowest_mixture_of_other_formulas": [{"formula": "Bi2O3", "space_group": "P2_1/c", "share_of_atoms": 0.581, "formation_energy_eV_per_atom": -1.373, "structure_is_from": "the Materials Project"}, {"formula": "Bi4O7", "space_group": "P-1", "share_of_atoms": 0.278, "formation_energy_eV_per_atom": -1.291, "structure_is_from": "the Materials Project"}, {"formula": "Co3O4", "space_group": "Fd-3m", "share_of_atoms": 0.141, "formation_energy_eV_per_atom": -1.309, "structure_is_from": "the Materials Project"}], "energy_above_that_mixture_meV_per_atom": 53}, "notes_on_the_results": {"notes": ["Through its 4 to 6 O, each Bi shares edges with 1 to 6 Bi, and corners with 3 to 8 Bi (Bi–O–Bi 73 to 146°) and 0 to 2 Co. Through its 4 O, Co1 shares corners with 9 Bi and 1 Co (Co–O–Co 129°). Through its 4 O, Co2 shares corners with 7 Bi and 1 Co (Co–O–Co 129°).", "No other structure of this formula was found to lie lower.", "The magnetic order is undecided, since the lowest states are too close to rank with confidence.", "The gap depends on the order: in r²SCAN+U and on the same k-points, another state, with opposed spins and no net moment, has a gap that is 0.08 eV wider.", "Occupations of the d shells' natural orbitals, out of 1 for each spin, with U = 2.3 eV on Co: Co1, majority 1.00, 0.99 × 4 and minority 0.44, 0.43, 0.39, 0.38, 0.32; Co2, majority 1.00 × 2, 0.99 × 2, 0.98 and minority 0.99, 0.37, 0.26, 0.20, 0.17.", "The electrons with a U may settle in several states, and this is the lowest that a search found in this cell.", "The band gap is direct, at Γ. Both edges of the gap belong to the minority spin."]}, "run_times": {"relaxation_and_ground_state": ["The learned potential PET-OMat, first guess at the structure, which DFT may not use (33 atoms): 12 s on 4 vCPUs (AMD EPYC).", "r²SCAN+U single point, 32 runs: from 12 s (33 atoms, 3×3×3 k-mesh, light settings) to 4.3 min (66 atoms, 48 k-points, spin-polarised) on 16 vCPUs (AMD EPYC), summing to 29 min.", "r²SCAN+U search for the lowest filling of the orbitals, 2 runs (33 atoms, 8 k-points, spin-polarised, light settings): 32 to 59 s each on 16 vCPUs (AMD EPYC).", "r²SCAN+U relaxation, 3 runs (spin-polarised): from 95 s (33 atoms, 3×3×3 k-mesh, 7 steps) to 1.8 min (66 atoms, 12 k-points, 8 steps) on 16 vCPUs (AMD EPYC), summing to 5.0 min.", "r²SCAN+U single point with band energies, 3 runs (33 atoms, spin-polarised): from 48 s (18 k-points, bands at 16 k-points) to 3.2 min (96 k-points, bands at 92 k-points) on 16 vCPUs (AMD EPYC), summing to 6.4 min.", "r²SCAN+U+SOC single point with band energies (33 atoms, 18 k-points, bands at 16 k-points): 1.9 min on 16 vCPUs (AMD EPYC).", "Together these used 12 vCPU-hours."]}}